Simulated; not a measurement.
{"formula": "Ti5VN6", "space_group": "C2/m", "property": "relaxed structure and formation energy", "method": {"name": "r²SCAN", "program": "dft", "known_error": "On magnetic metals in our tests, it missed measured formation enthalpies by 0.08 eV per atom and volumes by 2% on average. Its competing phases and elements may have used any of our builds. Put on one zero, their energies agreed within 0.13 meV per atom in nine of ten, but about one magnetic run in fifty ended in another state."}, "notes": ["A learned potential took the relaxation's first steps, and DFT finished it. No distortion of lower symmetry was looked for, except any that an order of spins or orbitals brings, so the crystal may be unstable against one.", "The hull is built from a list of measured and predicted phases of these elements, in the same method. Most of those were relaxed by a learned potential and then loosely by DFT, which in a few left the potential's cell as it was.", "In our tests the cohesive energies of 22 transition metals missed by 0.4 eV per atom on average, and a compound carries its elements' errors in proportion.", "The states at the Fermi level are averaged over about 0.1 eV.", "A label such as Ti1 counts that element's sites, in the structure's order.", "The formation energy is relative to ω-Ti (lower in r²SCAN than its usual form), bcc V and N₂ molecules.", "Our list of phases has no other structure of this formula, so none was compared.", "r²SCAN can give a metal moments that are too large, or that the real one lacks, and can choose the wrong order."], "structure": {"cell": {"a": 5.17, "b": 8.96, "c": 5.168, "beta": 109.41}, "sites": [["Ti", "2a", 0, 0, 0], ["Ti", "4g", 0, 0.337, 0], ["Ti", "4h", 0, 0.1652, 0.5], ["V", "2d", 0, 0.5, 0.5], ["N", "4i", 0.249, 0, 0.7494], ["N", "8j", 0.2491, 0.1676, 0.2488]], "relaxed_in": "r²SCAN", "before_relaxation": {"source": "a calculated one from the Alexandria database", "space_group": "C2/m", "cell": {"a": 5.183, "b": 8.985, "c": 5.179, "beta": 109.46}, "sites": [["Ti", "2a", 0, 0, 0], ["Ti", "4g", 0, 0.3357, 0], ["Ti", "4h", 0, 0.1662, 0.5], ["V", "2d", 0, 0.5, 0.5], ["N", "4i", 0.25, 0, 0.7501], ["N", "8j", 0.2499, 0.1672, 0.2505]]}}, "values": {"formation_energy_eV_per_atom": -1.832, "energy_above_hull_meV_per_atom": 12, "cohesive_energy_eV_per_atom": 6.57, "band_gap_eV": 0.0, "states_at_fermi_level_per_eV_per_atom": 0.38, "unenhanced_sommerfeld_coefficient_mJ_per_K2_per_mol_of_atoms": 0.91, "density_g_per_cm3": 5.5, "volume_Å3_per_atom": 9.41, "magnetic_order": "antiferromagnetic", "kind_of_order_is_decided_in_this_method": true, "net_moment_μB_per_formula_unit": 0.0, "dimensions_of_bonding": 3, "is_polar": false, "nearest_neighbours_Å": {"Ti–N": 2.09, "V–N": 2.11}, "neighbours": {"Ti1": "6 N at 2.11 Å, 10 Ti (4 at 2.97, 4 at 2.98 and 2 at 3.02 Å) and 2 V at 2.99 Å [TiN₆ octahedron]", "Ti2": "6 N (2 at 2.09, 2 at 2.11 and 2 at 2.13 Å), 10 Ti at 2.92 to 3.02 Å and 2 V at 2.97 Å [TiN₆ octahedron]", "Ti3": "6 N (2 at 2.10, 2 at 2.11 and 2 at 2.12 Å), 9 Ti at 2.96 to 3.01 Å and 3 V (2 at 2.98 and 1 at 3.00 Å) [TiN₆ octahedron]", "V": "6 N (2 at 2.11 and 4 at 2.12 Å) and 12 Ti at 2.97 to 3.00 Å [VN₆ octahedron]", "N1": "5 Ti (2 at 2.09, 2 at 2.10 and 1 at 2.11 Å) and 1 V at 2.11 Å", "N2": "5 Ti (3 at 2.11, 1 at 2.12 and 1 at 2.13 Å) and 1 V at 2.12 Å"}, "lowest_mixture_of_other_formulas": [{"formula": "TiN", "space_group": "Fm-3m", "share_of_atoms": 0.833, "formation_energy_eV_per_atom": -1.943, "structure_is_from": "the Materials Project"}, {"formula": "VN", "space_group": "P-6m2", "share_of_atoms": 0.167, "formation_energy_eV_per_atom": -1.355, "structure_is_from": "the Materials Project"}], "energy_above_that_mixture_meV_per_atom": 12}, "notes_on_the_results": {"notes": ["Through their 6 N, Ti1 and Ti2 each share edges with 10 Ti and 2 V, and corners with 4 Ti (Ti–N–Ti 178 to 180°) and 2 V. Through its 6 N, Ti3 shares edges with 9 Ti and 3 V, and corners with 6 Ti (Ti–N–Ti 178 to 180°). Through its 6 N, V shares edges with 12 Ti, and corners with 6 Ti.", "The relaxed crystal is itself among the listed phases, one from Alexandria."]}, "run_times": {"relaxation_and_ground_state": ["The learned potential PET-OMat, first guess at the structure, which DFT may not use (12 atoms): 8 s on 4 vCPUs (AMD EPYC).", "r²SCAN single point, 2 runs (12 atoms): 6 s (288 k-points, light settings) and 15 s (100 k-points, spin-polarised) on 4 vCPUs (AMD EPYC).", "r²SCAN single point, 9 runs (spin-polarised): from 8 s (12 atoms, 288 k-points, light settings) to 43 s (24 atoms, 420 k-points) on 16 vCPUs (AMD EPYC), summing to 3.0 min.", "r²SCAN relaxation, 3 runs (spin-polarised): from 18 s (12 atoms, 360 k-points, 5 steps) to 55 s (24 atoms, 420 k-points, 4 steps) on 16 vCPUs (AMD EPYC), summing to 2.1 min.", "r²SCAN single point with band energies (24 atoms, 420 k-points, bands at 504 k-points, spin-polarised): 93 s on 16 vCPUs (AMD EPYC).", "Together these used 1.8 vCPU-hours."]}}